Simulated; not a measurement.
{"formula": "Mg2PdAgAu4", "space_group": "P4/mmm", "property": "optical response and colour of a metal", "method": {"name": "r²SCAN", "program": "dft", "known_error": "In our tests on 21 metals, its reflectance near 633 nm missed the measured one by 4 percentage points in the median, but by 19 to 28 in copper, TiN and AuAl₂, and in an earlier test by 38 in VN."}, "notes": ["The spectrum is that of independent particles, without local fields or spin–orbit coupling. The free electrons' damping isn't calculated, but taken as 0.1 eV. The transitions between bands are smeared by 0.1 eV, and their lifetimes, which would smooth peaks and dips, are left out.", "A reflectance is a flat surface's at normal incidence, and the colour is that of its mirror reflection in daylight. They and ε are means over polarisations. The film is free-standing and has that mean ε, and the sunlight is AM1.5G. The sphere is far smaller than the wavelength, and a value for a range is a mean over photon energy. The dip is the lowest clear local minimum from 390 to 750 nm, and its place is only rough.", "r²SCAN puts the filled d bands of Au too high, so any transitions from them begin too low, in a true metal by some tenths of an eV.", "The lowest plasmon is taken as the first energy at which ε₁ rises through zero with an ε₂ under 2, or under 5 if that zero is sharp."], "caution": "The crystal's structure or ground state is in some doubt; see the notes after the results.", "values": {"unscreened_plasma_energy_of_free_electrons_eV": 7.47, "least_unscreened_plasma_energy_over_polarisations_eV": 7.19, "polarisation_of_plasmon_and_onset": "none, as they are those of the mean ε", "lowest_plasmon_eV": null, "interband_onset_eV": null, "reflectance_percent": {"450 nm": 60, "550 nm": 60, "633 nm": 71, "650 nm": 74}, "permittivity_at_633_nm": {"ε1": -11, "ε2": 8.5}, "dip_in_reflectance": {"wavelength_nm": 490, "reflectance_percent": 56}, "interband_ε2": {"0.5 eV": 53, "0.75 eV": 26, "1 eV": 19, "1.25 eV": 12, "1.5 eV": 9.1, "2 eV": 8.0, "3 eV": 7.9, "5 eV": 4.7}, "plasmonic_quality_−ε1/ε2_at_633_nm": 1.3, "colour_CIELAB": {"L*": 83, "a*": 6, "b*": 3, "C*": 7}, "sunlight_absorbed_by_an_opaque_piece_percent": 24, "daylight_through_a_10_nm_film_percent": 38, "width_of_hyperbolic_range_eV": 0.0, "absorption_of_a_small_sphere_in_water_um2_per_um3": {"400 to 700 nm": 24, "700 to 1350 nm": 2.6}, "mean_interband_ε2_from_800_to_2500_nm": 20}, "structure": {"cell": {"a": 4.077, "c": 8.127}, "sites": [["Mg", "1a", 0, 0, 0], ["Mg", "1d", 0.5, 0.5, 0.5], ["Pd", "1b", 0, 0, 0.5], ["Ag", "1c", 0.5, 0.5, 0], ["Au", "4i", 0, 0.5, 0.2525]], "relaxed_in": "r²SCAN", "starting_structure": "a calculated one from the Open Quantum Materials Database"}, "ground_state": {"method": "r²SCAN", "program": "dft", "energy_above_hull_meV_per_atom": 26, "magnetic_order": "none"}, "notes_on_the_results": {"notes": ["The free electrons' plasma energy is 7.47 eV (7.6 across c and 7.2 along c). The mean ε₁ first rises through zero at 6.78 eV, but with an ε₂ of 3.1 that is too damped to count as a plasmon. With such a loss a zero counts only if its width is under a fifth of its energy, and this one's width is more than that energy. The mean ε has no plasmon up to 24 eV.", "Up to 8 eV, the mean ε₂ of the transitions between bands has a local peak of 11 at 2.6 eV. It is already over 1 at 0.3 eV, the lowest energy that is looked at, so no onset is given.", "At 633 nm, depending on the polarisation, it reflects 74% across c and 66% along c, a contrast of 8 points.", "The absorption of a small sphere of it in water has no strong, clear peak between 0.5 and 5 eV, but rises to 86 μm² per μm³ by 5 eV. The sphere's plasmon needs ε₁ near −3.5 and a small ε₂.", "From 6.45 eV to 7.17 eV, ε₁ is negative for one polarisation and positive for another, and that is the widest of several such stretches. But to count as hyperbolic it has to be larger in size than ε₂ in both, and no such range is 0.05 eV wide. Within that stretch it comes nearest at 6.70 eV, where ε is −0.17 + 3.1i across c and 0.18 + 3.3i along c.", "The remaining notes are on the crystal's structure and ground state.", "The crystal's relaxation moved far from the starting structure."]}, "run_times": {"this_property": ["r²SCAN single point with independent-particle optics (8 atoms, 432 k-points, 116 bands, k·p interpolation between the k-points): 83 s on 4 vCPUs (AMD EPYC)."]}}